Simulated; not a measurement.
{"formula": "SrMgPtZn2", "space_group": "Imm2", "property": "Bader charges", "method": {"name": "r²SCAN, with Bader's analysis of the density", "program": "our DFT code", "known_error": "In our tests on over 100 crystals, our DFT code's and VASP's mean charges of an element differed by 0.01 e in the median, and by about 0.3 e at most, in perchlorates, where our DFT code's match a calculation with all the electrons."}, "notes": ["Sites are numbered by element in the order of the structure's list, and are given only where an element's atoms differ by 0.05 e or more.", "A Bader charge is not an oxidation state: in a salt it's usually smaller, and in an alloy it also counts how the atoms share the space.", "Our own script averages the atoms' charges, and gives any maximum of the density on a bond between two like atoms of a non-metal or metalloid to those atoms.", "Electrons between the atoms, as in an electride, count as an atom's unless the density has a maximum there.", "The values leave out spin–orbit coupling."], "values": {"mean_charges_e": {"Sr": 1.39, "Mg": 1.46, "Pt": -1.86, "Zn": -0.49}, "charges_of_unlike_sites_e": {"Zn1": -0.78, "Zn2": -0.2}, "mean_basin_volumes_Å3": {"Sr": 19.1, "Mg": 7.5, "Pt": 32.9, "Zn": 23.2}}, "structure": {"cell": {"a": 4.256, "b": 4.284, "c": 11.607}, "sites": [["Sr", "2a", 0, 0, 0], ["Mg", "2b", 0, 0.5, 0.2389], ["Pt", "2a", 0, 0, 0.6051], ["Zn", "2a", 0, 0, 0.3868], ["Zn", "2b", 0, 0.5, 0.7385]], "relaxed_in": "r²SCAN", "starting_structure": "a calculated one from the Alexandria database"}, "ground_state": {"method": "r²SCAN", "program": "our DFT code", "energy_above_hull_meV_per_atom": 47, "magnetic_order": "none"}, "run_times": {"this_property": ["Our DFT code, r²SCAN single point with Bader charges (5 atoms, 864 k-points): 31 s on 4 vCPUs (AMD EPYC)."]}}